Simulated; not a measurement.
{"material": "amorphous SiO₂/largely crystalline HfO₂ with an oxide layer of 50% Li and 50% Sr", "family": "dipole layers between amorphous silica and largely crystalline hafnia", "design": {"dopant": "Sr", "codopant": "Li", "share": 50}, "added_cations_1e14_per_cm2": {"Li": 3.63, "Sr": 3.63}, "method": "Learned potentials made this structure. NEP89 quenched the two films, and PET-MAD relaxed them, and then, with every mass set to 25 u, melted the middle of the stack at 5000 K, held it at 3200 K for 4.5 ps, cooled it to 1400 K in 9 ps and then to 100 K, and relaxed it. r²SCAN at 500 eV (PAW, Γ point, dipole correction) then relaxed it for up to 12 steps, towards 0.12 eV/Å. Atoms tagged 0 stayed where the potentials put them, and those tagged 2 moved as one body. The undoped stacks' and crystalline oxides' values were calculated beforehand in the DFT code, with the same PAW files. A threshold shift is the vacuum step of a blank, which is the same stack with a layer of HfO₂, less this stack's.", "check_against_measurements": "This method missed its check: for six elements, differences between mean shifts were 0.32 V off, where 0.25 was allowed and predicting no change gives 0.44. That supports a large change's direction, and not its size. The other quantities are unchecked. No measured shift was compared for Li. Measured with Sr alone, in other stacks: the most negative of five caps of unknown dose (Kirsch et al., Applied Physics Letters, 2008), whose shifts were 0.25 to 0.6 V in size (Sivasubramani et al., VLSI Symposium 2007).", "limits": "There is no silicon channel, gate metal or fixed charge, and the layer was put at the interface by hand. The potentials have no explicit long-range electrostatics. PET-MAD's energies favour large dipoles more than r²SCAN's do, so it probably exaggerates differences between layers. The slab's free faces can set its gap. The melt's height is fixed by an assumed volume for each oxide, which the added thickness mostly repeats.", "note": "This is one small glass. Its step scatters from glass to glass by 0.6 to 1.2 V, depending on the layer, so only the mean of many is a prediction. A state's shares are as the DFT code divides it among the atoms, and another division would give other shares.", "zero_of_the_shifts": "The blank only adds HfO₂ to HfO₂, which should shift nothing, yet its vacuum step lies 0.26 ± 0.05 V from that of the stack with no layer, for an unknown cause. So the zero of these shifts is unsure by about that much, and those from the blank were mostly more negative than the measured ones.", "threshold_shift_of_all_cells_V": {"mean": -0.884, "standard_error": 0.082, "cells": 128, "mean_from_the_stack_with_no_layer": -0.619}, "r2SCAN": {"vacuum_step_hafnia_less_silica_eV": -1.397, "slab_gap_eV": 4.306, "highest_filled_state_shares": {"O": 0.93, "Si": 0.0, "Hf": 0.05, "Li": 0.0, "Sr": 0.01}, "lowest_empty_state_shares": {"O": 0.39, "Si": 0.0, "Hf": 0.61, "Li": 0.0, "Sr": 0.0}, "threshold_shift_V": -0.53, "largest_force_left_eV_per_angstrom": 0.078, "dopants": {"Li": {"effective_coordination_number": 2.86, "oxygen_bond_angstrom": 1.938, "share_of_its_oxygens_on_Si": 0.4, "share_of_its_oxygens_on_Hf": 0.7}, "Sr": {"effective_coordination_number": 5.6, "oxygen_bond_angstrom": 2.533, "share_of_its_oxygens_on_Si": 0.45, "share_of_its_oxygens_on_Hf": 0.65}}, "Si_O_Si_bridges": 44, "oxygens_on_one_Si": 8, "O_O_bonds": 0}, "structure_from_the_learned_potentials": {"cell_angstrom": [10.5, 10.5, 28.0], "elements": "O O O O Si O O Si Si Si O O Si O O O O Si Si O O O O O Si Si O Si O O O O O Si Si Si O Si Si Si Si O O O O O O Si O O O O O O O O O O Si Si Si O O Si O O Si O O O Si O O O O O Hf O O Hf O O O O Hf O O O O O O O Hf O Hf O Hf O O Hf O O Hf Hf Hf Hf O Hf Hf O O Hf O O Hf O O O O O O Hf Hf O Hf O O O O O Hf Hf Hf O O Hf O Hf O O Hf O O O Li O O O O Li Sr Sr Li O O Sr Li Sr", "tags": "10110100000110001001000101100101011111111000110110010101111011101001000121111222212212211111221112221112111221121212212121112112121222221221122211111111111111", "positions_angstrom": [[2.498, 6.525, 10.21], [8.428, 9.501, 7.267], [1.204, 2.519, 9.49], [4.934, 7.708, 10.367], [6.46, 1.243, 5.791], [8.68, 5.83, 14.264], [7.334, 5.438, 5.508], [0.918, 10.482, 6.305], [5.293, 10.36, 8.036], [8.407, 6.592, 5.966], [3.147, 2.494, 5.874], [4.151, 6.033, 12.291], [6.447, 8.052, 10.894], [2.041, 4.934, 5.844], [6.105, 4.55, 7.758], [6.341, 0.931, 7.383], [5.195, 0.107, 9.618], [0.314, 2.493, 8.118], [7.405, 8.448, 7.963], [2.085, 9.978, 10.024], [0.814, 1.424, 7.028], [8.409, 8.034, 5.136], [5.873, 8.886, 7.574], [4.796, 0.974, 15.274], [0.693, 5.272, 6.712], [4.957, 1.49, 10.454], [5.881, 1.531, 11.812], [3.574, 0.929, 5.919], [9.287, 2.164, 8.511], [5.257, 2.721, 9.481], [3.861, 0.274, 7.395], [3.453, 1.484, 10.968], [2.281, 0.068, 5.407], [0.81, 9.485, 9.15], [4.028, 6.409, 10.757], [10.282, 5.056, 11.559], [8.787, 4.56, 11.925], [1.063, 6.567, 9.479], [9.106, 1.191, 9.806], [10.103, 6.653, 13.988], [2.523, 0.211, 11.438], [7.872, 6.982, 7.458], [10.147, 10.115, 5.357], [5.003, 0.852, 5.121], [6.349, 9.437, 11.795], [0.405, 8.018, 9.657], [0.218, 3.897, 7.377], [7.065, 0.394, 11.821], [1.258, 1.204, 11.929], [9.927, 5.966, 5.941], [1.153, 6.205, 7.94], [4.773, 5.183, 9.975], [7.592, 0.254, 5.131], [0.397, 10.297, 15.697], [3.555, 4.084, 7.885], [7.713, 0.645, 10.331], [6.806, 4.281, 13.751], [9.387, 3.313, 14.216], [0.724, 2.456, 11.044], [6.264, 4.364, 6.126], [8.405, 4.317, 13.494], [10.09, 10.45, 9.561], [10.476, 5.496, 10.043], [4.898, 4.13, 8.798], [9.634, 2.099, 11.061], [6.743, 2.852, 5.676], [3.355, 4.049, 6.259], [0.881, 3.859, 11.832], [0.94, 9.397, 7.509], [4.732, 4.597, 5.571], [8.635, 9.6, 5.658], [7.405, 8.361, 9.591], [4.58, 9.545, 21.064], [3.874, 9.617, 17.436], [0.437, 6.708, 17.462], [5.973, 8.026, 18.402], [4.222, 4.146, 17.371], [7.348, 0.798, 22.823], [2.051, 9.543, 20.857], [0.808, 2.545, 22.446], [7.348, 7.801, 22.835], [8.458, 7.738, 19.29], [7.348, 4.294, 22.83], [4.905, 4.299, 22.872], [0.88, 8.233, 15.971], [4.905, 7.793, 22.874], [4.584, 2.547, 21.058], [0.903, 0.867, 18.742], [8.557, 0.712, 19.214], [8.171, 4.317, 19.117], [3.23, 4.301, 19.228], [9.849, 8.19, 14.379], [6.053, 2.546, 22.452], [9.827, 9.544, 21.066], [6.593, 5.289, 15.685], [5.526, 7.176, 15.484], [7.55, 2.509, 18.25], [4.906, 0.798, 22.874], [7.3, 6.054, 20.874], [6.052, 9.545, 22.455], [3.081, 5.92, 17.134], [3.041, 7.731, 19.121], [1.894, 2.572, 18.816], [0.803, 6.046, 22.448], [4.608, 1.015, 17.176], [2.349, 9.692, 18.81], [0.766, 4.172, 18.486], [3.465, 7.795, 21.343], [6.048, 6.046, 22.455], [5.482, 2.769, 18.071], [9.227, 2.073, 17.092], [8.712, 7.797, 21.357], [5.589, 5.635, 17.685], [7.298, 9.547, 20.87], [7.237, 6.161, 18.729], [4.582, 6.047, 21.055], [10.161, 4.299, 22.877], [2.978, 9.86, 12.658], [2.102, 7.799, 22.821], [6.455, 0.53, 17.765], [9.828, 6.049, 21.062], [1.773, 5.944, 18.688], [7.342, 9.503, 18.709], [3.406, 0.925, 19.232], [3.468, 4.297, 21.34], [2.787, 8.126, 15.666], [7.348, 3.71, 16.561], [2.055, 2.548, 20.857], [8.589, 9.328, 17.16], [2.102, 4.292, 22.814], [4.392, 7.597, 17.116], [3.47, 0.796, 21.341], [8.716, 4.298, 21.355], [10.162, 0.797, 22.875], [9.831, 2.549, 21.063], [0.807, 9.543, 22.447], [2.978, 2.513, 17.108], [8.719, 0.797, 21.352], [2.102, 0.793, 22.811], [0.775, 9.063, 17.85], [9.968, 0.271, 17.424], [2.052, 6.052, 20.862], [10.159, 7.794, 22.879], [7.304, 2.551, 20.868], [5.618, 2.43, 14.328], [0.116, 6.335, 12.488], [7.956, 0.361, 13.131], [8.041, 6.292, 16.922], [7.008, 7.034, 11.988], [3.686, 10.238, 14.282], [9.813, 4.467, 16.528], [7.304, 8.516, 14.038], [9.31, 7.605, 17.678], [4.756, 4.374, 15.454], [0.781, 6.206, 14.979], [3.176, 6.02, 14.36], [6.023, 5.478, 12.306], [10.085, 1.06, 13.82]]}, "structure_after_r2SCAN": {"cell_angstrom": [10.5, 10.5, 28.0], "elements": "O O O O Si O O Si Si Si O O Si O O O O Si Si O O O O O Si Si O Si O O O O O Si Si Si O Si Si Si Si O O O O O O Si O O O O O O O O O O Si Si Si O O Si O O Si O O O Si O O O O O Hf O O Hf O O O O Hf O O O O O O O Hf O Hf O Hf O O Hf O O Hf Hf Hf Hf O Hf Hf O O Hf O O Hf O O O O O O Hf Hf O Hf O O O O O Hf Hf Hf O O Hf O Hf O O Hf O O O Li O O O O Li Sr Sr Li O O Sr Li Sr", "tags": "10110100000110001001000101100101011111111000110110010101111011101001000121111222212212211111221112221112111221121212212121112112121222221221122211111111111111", "positions_angstrom": [[2.486, 6.495, 10.22], [8.428, 9.501, 7.267], [1.202, 2.528, 9.492], [4.908, 7.704, 10.376], [6.46, 1.243, 5.791], [8.675, 5.871, 14.284], [7.334, 5.438, 5.508], [0.918, 10.482, 6.305], [5.293, 10.36, 8.036], [8.407, 6.592, 5.966], [3.147, 2.494, 5.874], [4.144, 6.009, 12.298], [6.427, 8.044, 10.888], [2.041, 4.934, 5.844], [6.105, 4.55, 7.758], [6.341, 0.931, 7.383], [5.185, 0.1, 9.615], [0.314, 2.493, 8.118], [7.405, 8.448, 7.963], [2.091, 9.979, 10.033], [0.814, 1.424, 7.028], [8.409, 8.034, 5.136], [5.873, 8.886, 7.574], [4.723, 1.074, 15.352], [0.693, 5.272, 6.712], [4.954, 1.486, 10.445], [5.903, 1.529, 11.777], [3.574, 0.929, 5.919], [9.287, 2.164, 8.511], [5.243, 2.715, 9.468], [3.861, 0.274, 7.395], [3.457, 1.481, 10.979], [2.281, 0.068, 5.407], [0.821, 9.482, 9.152], [4.015, 6.394, 10.765], [10.265, 5.06, 11.572], [8.766, 4.574, 11.946], [1.055, 6.555, 9.482], [9.11, 1.183, 9.799], [10.103, 6.685, 14.0], [2.52, 0.215, 11.446], [7.872, 6.982, 7.458], [10.147, 10.115, 5.357], [5.003, 0.852, 5.121], [6.335, 9.432, 11.781], [0.418, 8.015, 9.659], [0.218, 3.897, 7.377], [7.068, 0.383, 11.791], [1.256, 1.21, 11.929], [9.927, 5.966, 5.941], [1.153, 6.205, 7.94], [4.774, 5.18, 9.977], [7.592, 0.254, 5.131], [0.37, 10.344, 15.72], [3.555, 4.084, 7.885], [7.721, 0.615, 10.301], [6.789, 4.347, 13.788], [9.367, 3.36, 14.246], [0.716, 2.457, 11.043], [6.264, 4.364, 6.126], [8.385, 4.36, 13.52], [10.103, 10.449, 9.558], [10.46, 5.498, 10.056], [4.898, 4.13, 8.798], [9.627, 2.098, 11.055], [6.743, 2.852, 5.676], [3.355, 4.049, 6.259], [0.861, 3.858, 11.841], [0.94, 9.397, 7.509], [4.732, 4.597, 5.571], [8.635, 9.6, 5.658], [7.391, 8.353, 9.589], [4.53, 9.583, 21.097], [3.846, 9.659, 17.482], [0.42, 6.751, 17.497], [5.946, 8.077, 18.429], [4.201, 4.193, 17.411], [7.299, 0.837, 22.856], [2.001, 9.581, 20.891], [0.759, 2.584, 22.479], [7.298, 7.839, 22.868], [8.422, 7.78, 19.323], [7.298, 4.332, 22.863], [4.855, 4.337, 22.905], [0.851, 8.277, 15.993], [4.855, 7.831, 22.908], [4.534, 2.586, 21.092], [0.88, 0.908, 18.754], [8.534, 0.749, 19.246], [8.139, 4.355, 19.153], [3.197, 4.34, 19.262], [9.837, 8.223, 14.373], [6.004, 2.584, 22.485], [9.777, 9.583, 21.1], [6.583, 5.346, 15.72], [5.494, 7.213, 15.519], [7.517, 2.544, 18.284], [4.857, 0.836, 22.908], [7.25, 6.092, 20.908], [6.002, 9.583, 22.489], [3.056, 5.95, 17.153], [2.998, 7.764, 19.146], [1.854, 2.619, 18.849], [0.754, 6.084, 22.481], [4.564, 1.066, 17.249], [2.305, 9.73, 18.838], [0.74, 4.214, 18.515], [3.416, 7.834, 21.376], [5.998, 6.085, 22.489], [5.458, 2.826, 18.135], [9.197, 2.114, 17.113], [8.663, 7.835, 21.39], [5.558, 5.69, 17.724], [7.248, 9.585, 20.904], [7.213, 6.203, 18.762], [4.533, 6.086, 21.089], [10.111, 4.338, 22.91], [2.977, 9.866, 12.672], [2.052, 7.837, 22.855], [6.421, 0.589, 17.819], [9.779, 6.087, 21.096], [1.751, 5.985, 18.71], [7.314, 9.548, 18.736], [3.366, 0.966, 19.266], [3.419, 4.335, 21.373], [2.753, 8.174, 15.711], [7.308, 3.758, 16.597], [2.005, 2.586, 20.891], [8.554, 9.369, 17.187], [2.052, 4.331, 22.848], [4.364, 7.64, 17.159], [3.421, 0.834, 21.374], [8.667, 4.336, 21.388], [10.112, 0.835, 22.908], [9.781, 2.588, 21.096], [0.757, 9.581, 22.48], [2.952, 2.569, 17.15], [8.669, 0.835, 21.385], [2.052, 0.832, 22.844], [0.74, 9.102, 17.871], [9.935, 0.316, 17.445], [2.003, 6.09, 20.895], [10.11, 7.832, 22.912], [7.254, 2.59, 20.902], [5.467, 2.683, 14.566], [0.109, 6.338, 12.505], [7.978, 0.331, 13.09], [8.022, 6.328, 16.957], [6.99, 7.026, 11.981], [3.654, 10.345, 14.307], [9.783, 4.51, 16.566], [7.308, 8.52, 13.992], [9.285, 7.654, 17.716], [4.744, 4.392, 15.485], [0.775, 6.248, 15.002], [3.187, 6.092, 14.385], [6.016, 5.45, 12.284], [10.063, 1.103, 13.832]]}, "run_times": ["melt and quench of 2 cells with the learned potential PET-MAD, 64 runs (158 atoms): 2,682 to 5,552 s each on 4 vCPUs (AMD EPYC, Intel Xeon).", "r²SCAN relaxation, 128 runs (158 atoms): 75 to 1,528 s each on 16 vCPUs (AMD EPYC, Intel Xeon).", "HSE06 single point, 4 runs (158 atoms): 374 to 922 s each on 16 vCPUs (AMD EPYC, Intel Xeon)."]}